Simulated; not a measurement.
{"formula": "C20H20AgF6N4P", "space_group": "I-4", "property": "spin–orbit splittings at the band edges", "method": {"name": "r²SCAN with spin–orbit coupling", "program": "dft", "known_error": "In our tests on 11 semiconductors with no atom heavier than tellurium, r²SCAN's split-off energies were typically 5% under the measured ones (in Carrier and Wei, arXiv:cond-mat/0403409), while its gaps are usually too narrow, and its spin splittings have had only one test against measurement (Sakano et al., arXiv:1205.3005)."}, "notes": ["The bands, and so the gap, were made self-consistent with spin–orbit coupling, with no atom moved.", "The remaining notes are on the crystal's structure and ground state.", "r²SCAN+rVV10 puts Cu's and Ag's filled d levels too high, so such a compound's gap is typically 0.6 to 1.1 eV too narrow, and can close."], "structure": {"cell": {"a": 13.404, "c": 5.838}, "sites": [["Ag", "2a", 0, 0, 0], ["C", "8g", 0.0657, 0.2174, 0.8347], ["C", "8g", 0.0962, 0.2912, 0.6838], ["C", "8g", 0.0957, 0.8533, 0.3711], ["C", "8g", 0.1543, 0.2642, 0.4961], ["C", "8g", 0.1647, 0.8194, 0.5303], ["P", "2c", 0, 0.5, 0.25], ["N", "8g", 0.0893, 0.1208, 0.8076], ["H", "8g", 0.0199, 0.2358, 0.9822], ["H", "8g", 0.0175, 0.8343, 0.3866], ["H", "8g", 0.0738, 0.3678, 0.7121], ["H", "8g", 0.1399, 0.7741, 0.6726], ["H", "8g", 0.1774, 0.3199, 0.3724], ["F", "4f", 0, 0.5, 0.5261], ["F", "8g", 0.0211, 0.6191, 0.2495]], "relaxed_in": "r²SCAN+rVV10", "starting_structure": "a measured one from the Crystallography Open Database"}, "values": {"r²SCAN_gap_without_the_coupling_eV": 2.84, "r²SCAN_gap_with_the_coupling_eV": 2.81, "valence_top_at": "Γ", "conduction_bottom_at": "Γ", "valence_spin_splitting_meV": 1, "valence_spin_splitting_coefficient_α_eV_Å": "under 0.05", "conduction_spin_splitting_meV": 0, "conduction_spin_splitting_coefficient_α_eV_Å": "under 0.05"}, "ground_state": {"method": "r²SCAN+rVV10", "program": "dft", "energy_above_hull_meV_per_atom": 207, "magnetic_order": "none"}, "notes_on_the_results": {"notes": ["Without the coupling, neither edge is a threefold level that lies clear of the other bands, so no split-off energy is given.", "Spins at the valence edge: the band's two branches lie within 1 meV of each other. Near Γ they have no splitting that is linear in k, or one with a coefficient under 0.05 eV Å.", "Spins at the conduction edge: the band's two branches lie within 1 meV of each other. Near Γ they have no splitting that is linear in k, or one with a coefficient under 0.05 eV Å. The fit gives about 0.012, which is too small to be resolved here.", "The remaining notes are on the crystal's structure and ground state.", "Its volume ends 6% smaller than in the measured structure from which it began. The calculation leaves out thermal and zero-point expansion."]}, "run_times": {"this_property": ["r²SCAN single point (52 atoms, 24 k-points): 19 s on 4 vCPUs (AMD EPYC).", "r²SCAN single point (52 atoms, 81 k-points): 12 s on 16 vCPUs (AMD EPYC).", "r²SCAN single point with band energies, 2 runs (52 atoms, 24 k-points): 14 s (bands at 24 k-points) and 18 s (bands at 38 k-points) on 16 vCPUs (AMD EPYC).", "r²SCAN+SOC single point with band energies (52 atoms, 24 k-points, with a search for the band edges over many further k-points): 80 s on 16 vCPUs (AMD EPYC).", "Together these used 34 vCPU-minutes."]}}